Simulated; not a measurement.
{"formula": "Sc4Zr2Sn3C3", "space_group": "C2/c", "property": "electric field gradients and quadrupole couplings", "method": {"name": "r²SCAN", "program": "dft", "known_error": "In our tests on 74 crystals, 83 quadrupole couplings of various elements lay typically 10% from the measured ones, and within 25% four times in five, though small ones can be far off."}, "notes": ["The gradients are for atoms at rest. Vzz is the tensor's principal value of largest size. A coupling is the size of eQVzz/h, for the isotope's tabulated quadrupole moment Q (Stone, IAEA, INDC(NDS)-0833, 2021). A site's number counts its element's sites in the structure's order.", "Spin–orbit coupling is left out, which can move the gradients at and beside Sn. In our tests it moved some heavy elements' by next to nothing, and Bi's in Bi₂Se₃ by over half.", "The remaining notes are on the crystal's structure and ground state.", "r²SCAN puts grey tin, the reference for Sn, about 0.1 eV per atom too far below white tin, the metal (against the real difference in Mehl et al., arXiv:2010.07168). So a metal's formation energy can be about 0.1 eV too high for each Sn atom, as our fit to measured intermetallics also finds, with a wide scatter. That changes its energy above the hull only where elemental Sn is a competing phase."], "caution": "Some of these results are doubtful; see the notes after them.", "structure": {"cell": {"a": 10.12, "b": 5.844, "c": 15.119, "beta": 102.93}, "sites": [["Sc", "8f", 0.111, 0.0796, 0.0833], ["Sc", "8f", 0.2203, 0.0856, 0.4167], ["Zr", "8f", 0.0579, 0.4146, 0.918], ["Sn", "4e", 0, 0.9154, 0.25], ["Sn", "8f", 0.1653, 0.4181, 0.2492], ["C", "4c", 0.25, 0.25, 0], ["C", "8f", 0.0806, 0.2581, 0.5]], "relaxed_in": "r²SCAN", "starting_structure": "a calculated one from the Open Quantum Materials Database"}, "values": {"sites": {"Sc1": {"Vzz_1e21_V_per_m2": 1.37, "asymmetry": 0.27, "Vzz_axis": "at 62° to its shortest bond (to C)", "isotope": "45Sc", "quadrupole_coupling_size_MHz": 7.3, "highest_NQR_line_MHz": 1.55}, "Sc2": {"Vzz_1e21_V_per_m2": 1.37, "asymmetry": 0.23, "Vzz_axis": "at 63° to its shortest bond (to C)", "isotope": "45Sc", "quadrupole_coupling_size_MHz": 7.29, "highest_NQR_line_MHz": 1.55}, "Zr": {"Vzz_1e21_V_per_m2": 3.06, "asymmetry": 0.24, "isotope": "91Zr", "quadrupole_coupling_size_MHz": 13.0, "highest_NQR_line_MHz": 3.86}, "Sn1": {"Vzz_1e21_V_per_m2": -35.2, "asymmetry": 0.0}, "Sn2": {"Vzz_1e21_V_per_m2": -35.5, "asymmetry": 0.01}, "C1": {"Vzz_1e21_V_per_m2": -0.71, "asymmetry": 0.61}, "C2": {"Vzz_1e21_V_per_m2": 0.54, "asymmetry": 0.3}}}, "ground_state": {"method": "r²SCAN", "program": "dft", "energy_above_hull_meV_per_atom": 3, "magnetic_order": "none"}, "notes_on_the_results": {"notes": ["At Zr, Sn1, Sn2, C1 and C2, a coarser mesh of k-points may change the gradient by up to a quarter, or by 0.04 × 10²¹ V/m² where it is small."]}, "run_times": {"this_property": ["r²SCAN single point with electric field gradients, 2 runs (24 atoms): 35 s (225 k-points) and 50 s (484 k-points) on 16 vCPUs."]}}